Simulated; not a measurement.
{"formula": "SiO2", "space_group": "Cc", "property": "surface energy and band edges", "of": {"face": "(1 1 0)", "terminations": ["O, with Si at 1.57 Å beneath it as cut", "O, with SiO at 1.46 Å beneath it as cut"]}, "method": {"name": "r²SCAN on a slab, with HSE06 for the band edges that are marked so", "program": "dft", "known_error": "In our tests on ten faces, ionisation energies were on average 0.4 eV off in HSE06 and 0.8 in r²SCAN, and up to 1.1 and 1.7 too low (MgO), and seven faces' affinities 0.3 and 0.4 eV off on average, and up to 0.9 and 1.2; the surface energy is untested."}, "notes": ["The cut parts groups that share a corner in the crystal, and leaves the bridging O on only one of them. Such a face may bond again in a way that wasn't found, and lie much lower.", "The band edges are the crystal's own, and leave out the face's states in the gap, which either side may hold.", "The cut isn't flat, but goes round some atoms.", "The cut breaks 4.8 Si–O (1.61 Å) bonds per nm², for the two new faces together.", "The slab's two sides differ, so its energy and stress are their means, and any pair of numbers is in the order of the terminations.", "The slab is bare and stoichiometric. A learned potential (PET-OMat) chose its cut and starting positions, from which r²SCAN relaxed it, with its middle held. A reconstruction may have been missed.", "The remaining notes are on the crystal's structure and ground state.", "The gap in r²SCAN is typically 20 to 30% too narrow, by our tests."], "caution": "Some of these results are doubtful; see the notes after them.", "structure": {"cell": {"a": 5.053, "b": 8.613, "c": 8.282, "beta": 91.94}, "sites": [["Si", "4a", 0, 0.1262, 0], ["Si", "4a", 0.0026, 0.2096, 0.6257], ["O", "4a", 0.2995, 0.1562, 0.0661], ["O", "4a", 0.301, 0.2705, 0.6041], ["O", "4a", 0.4402, 0.4433, 0.0183], ["O", "4a", 0.4624, 0.328, 0.313]], "relaxed_in": "r²SCAN", "starting_structure": "a calculated one from the Materials Project", "slab": {"atoms": 60, "thickness_A": 21.8, "surface_cell": {"a": 4.99, "b": 8.28, "gamma": 91.0}}}, "values": {"mean_surface_energy_J_per_m2": 1.39, "ionisation_energy_eV": [8.6, 11.05], "electron_affinity_eV": [2.25, 4.7], "ionisation_energy_hse06_eV": [9.48, 11.99], "electron_affinity_hse06_eV": [1.98, 4.49], "filled_surface_states_above_valence_top_eV": 3.6, "empty_surface_states_below_conduction_bottom_eV": 0.95, "mean_tensile_surface_stress_averaged_over_directions_N_per_m": 0.2, "outer_atoms_move_out_from_slab_middle_A": [{"O": -1.18}, {"O": -0.17}]}, "measured": ["Measured on SiO2 (amorphous): electron affinity 0.9 eV (298 K).", "Measured on SiO2 (phase not stated): electron affinity 0.9 eV.", "Measured on SiO2 (amorphous): electron affinity 0.9 eV (300 K, approximate).", "Measured on SiO2 (amorphous): ionisation energy 9.4 eV.", "Measured on SiO2 (phase not stated): mean surface energy 0.287 J/m².", "Measured on SiO2 (amorphous): mean surface energy 0.26 J/m² (siloxane (Si-O-Si) surface).", "Measured on SiO2 (amorphous, fused silica): mean surface energy 0.3 J/m² (approximate, solid-vapour)."], "ground_state": {"method": "r²SCAN", "program": "dft", "energy_above_hull_meV_per_atom": 8, "magnetic_order": "none"}, "notes_on_the_results": {"notes": ["Relaxing forms new Si–O bonds of 1.66 Å in place of severed ones.", "It moves O atoms by up to 2.2 Å, so the values are of a face that has rearranged, and may no longer end as it was cut.", "The slab has a gap of at most 1.8 eV, because its faces have states of their own or charge passes between them. Moments or a larger reconstruction could widen the gap and lower the energy.", "The face's states suggest that broken Si–O bonds are left dangling, and a face that rebonds can have a far lower energy and other band edges.", "The gap is wider than any in our tests, so the band edges may be off by more than in those.", "Another cut of this face gives 2.03 J/m², as the mean of its two sides.", "The remaining notes are on the crystal's structure and ground state.", "The crystal lies 8 meV per atom above another structure of this formula, a measured one (COD 9005017) in space group P3_221."]}, "run_times": {"this_property": ["The learned potential PET-OMat, first guess at the structure, which DFT may not use (12 atoms): 10 s on 4 vCPUs (AMD EPYC).", "The learned potential PET-OMat, screening and relaxations of candidate slabs, 3 runs (at most 128 atoms): from 1.9 min (1 face) to 12 min (12 faces) on 16 vCPUs (AMD EPYC), summing to 18 min.", "r²SCAN relaxation in a fixed cell, 8 runs (8 k-points, cell with vacuum): from 14 s (36 atoms, 6 steps) to 90 s (48 atoms, 22 steps) on 16 vCPUs (AMD EPYC), summing to 6.5 min.", "r²SCAN single point, 17 runs: from 14 s (36 atoms, 12 k-points, cell with vacuum) to 4.4 min (72 atoms, 77 k-points, cell with vacuum) on 16 vCPUs (AMD EPYC), summing to 17 min.", "r²SCAN single point, 6 runs: from 14 s (12 atoms, 90 k-points) to 28 s (36 atoms, 6 k-points, cell with vacuum) on 4 vCPUs (AMD EPYC), summing to 2.1 min.", "r²SCAN single point with band energies, 4 runs (bands at 29 k-points, cell with vacuum): from 55 s (60 atoms, 15 k-points) to 1.7 min (72 atoms, 12 k-points) on 16 vCPUs (AMD EPYC), summing to 4.8 min.", "r²SCAN single point with band energies, 2 runs (12 atoms, bands at 1 k-point): 6 s (30 k-points) and 7 s (45 k-points) on 4 vCPUs (AMD EPYC).", "HSE06 single point with band energies (12 atoms, 30 k-points, bands at 1 k-point): 12 s on 16 vCPUs (AMD EPYC).", "HSE06 single point, 4 runs (6 k-points, cell with vacuum): from 3.7 min (36 atoms) to 8.6 min (48 atoms) on 16 vCPUs (AMD EPYC), summing to 23 min.", "Together these used 19 vCPU-hours.", "These runs were for 4 cuts of its faces together."]}}